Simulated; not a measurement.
{"reaction": "[VCl₂(H₂O)₄]⁺ + e⁻ ⇌ [VCl₂(H₂O)₄]", "what": "Reduction of V(III) with 2 × chloride, at a net charge of +1, to V(II), with no proton", "ligand": {"name": "chloride", "as_a_neutral_molecule": "HCl", "SMILES_without_its_movable_protons,_and_with_its_donors_numbered": "[Cl-:1]"}, "about": "An equilibrium in water at 25 °C and infinite dilution, of the sort that decides what wet etches, cleans and polishes dissolve and keep in solution. A complex here has one central atom, and is given in its lowest form found, with whatever number of bound waters that has. Ions and ligands are crossed to fill series, so many of these species would really precipitate, polymerise or react further, or form too slowly to be seen, and none of that is considered.", "series": ["Reduction of M(III) with 2 × chloride, at a net charge of +1, to M(II), with no proton", "Reduction of V(III) with 2 × L, at a net charge of +1, to V(II), with no proton", "Reduction of V(III) with n × chloride, at a net charge of +3 − n, to V(II), with no proton", "Reduction of V(III) with 2 × chloride, at a net charge of q, to V(II), with no proton"], "method": {"solvent": "There are two models of the water, both inside a continuum. The fuller one gives each solute 12 explicit outer waters, beyond any that are bound to its centre. The other has no outer waters. The continuum has no hydrogen bonds, and hydrates small or highly charged ions too weakly, so without outer waters a reaction that neutralises charge is often too favourable by many powers of ten.", "structures": "The learned potential OrbMol-v2, with a cheap continuum and corrections from DFT, searched the number of bound waters, the donors, the protons' places, the shape and the conformation. The lowest forms were then relaxed in B3LYP-D4 by PySCF, in C-PCM water with SMD's radii, with def2-SVP on H to F, def2-TZVP on heavier atoms (less the main groups' f functions), and diffuse functions on N, chalcogens and halogens. They were ranked by their free energy in ωB97M-V, the main method, less 8 kJ/mol for each bound water, which is our estimate of its gain from outer waters. The lowest was given outer waters, as were any close second and any likely form with one or two more bound waters, which may last only among outer ones. The lowest of those was then taken, by that method and the potential's vibrations, or by DFT's own where those were in doubt. It's used in every method. The model with no outer waters uses the form from which that cluster was begun, which needn't be its own lowest. Except under its clusters, a species is described below as it is with no outer waters.", "outer_waters": "The learned potential searched about 250 arrangements of the outer waters on that form, and B3LYP-D4 relaxed the whole of the likeliest cluster in which the solute keeps its protons and ligands. Its vibrations are from one-sided differences of DFT's forces, less the potential's estimate of their anharmonic error. A solute X has the chemical potential of X(H₂O)₁₂, less that of (H₂O)₁₂ at a twelfth of the liquid's concentration. One minimum so stands for the liquid's many arrangements. Bound waters may come off as it relaxes, which leaves more than 12 outer ones, and those further ones are subtracted at water's own chemical potential. The solute's conformation isn't searched again among the waters, so it may keep an inner hydrogen bond that they would really open. A free ligand, or an ion with only water's ligands, usually has the mean of two or three independent searches. Any CCSD(T) value with outer waters is ωB97M-V's, plus what CCSD(T) changes in the reaction without them, in which each proton is for this counted as H₃O⁺ less H₂O. There is none if a species has another form among the waters.", "free_energies": "All methods share the terms for nuclear motion: a rigid rotor with B3LYP-D4's unscaled harmonic vibrations, from differences of its forces, with Grimme's free-rotor entropy for modes under about 100 cm⁻¹. Small imaginary wavenumbers, which waters' nearly free turns often give, count as real. The terms include the spin's multiplicity and the symmetry number, which for a complex and its clusters is that of its donors on the nearest ideal polyhedron, halved if it's chiral and its ligand isn't. A linear complex has the whole molecule's, if that is larger. Other forms, conformers and orbital degeneracy aren't counted. Solutes are at 1 mol/L, and water is the pure liquid.", "stand_ins": "So it searched again, with a closed-shell element standing in for the centre, for the outer waters of [VCl₂(H₂O)₄]. DFT relaxed both results with the real element, and the second was taken if it was clearly lower or a new form.", "energies": "Final energies are single points by PySCF, in the def2-TZVPD basis with density fitting, in SMD's continuum of water at 25 °C, with SMD18's radii for Br and I and at least 2 Å for each metal. Elements past Kr have def2's scalar-relativistic core potentials, and there is no other relativity, no spin–orbit coupling and no counterpoise correction. The second continuum is C-PCM, with 1.2 times the van der Waals radii (1.32 Å for H, and at least 2.4 Å for metals) and no surface tensions. The values in a vacuum are on the same structures. There most ions with two or more negative charges don't bind their last electrons, which only the basis holds in. Open shells are unrestricted. Several fillings of the centre's open shell were tried where its levels lie close.", "water": "With outer waters, a water molecule's chemical potential is the step from (H₂O)₁₂ to (H₂O)₁₃, by the means of about 16 searches of each. Without them, it's that of one molecule in the continuum, at 55.34 mol/L.", "protons": "With outer waters, the proton's chemical potential is calculated, as the step from (H₂O)₁₂ to H⁺(H₂O)₁₂. Without them it isn't calculated: its hydration free energy is −1112.5 kJ/mol, which Tissandier and colleagues derived from measurements (as given by Kelly, Cramer and Truhlar, J. Phys. Chem. B 111, 408).", "electrons": "The electron is at the standard hydrogen electrode, with H₂ gas at 1 bar calculated in the same method.", "properties": "Charges, spins and Wiberg's bond orders are of ωB97M-V's orbitals in SMD, in intrinsic atomic orbitals that are built on the free atoms' Hartree–Fock orbitals. The frontier levels are that calculation's too, where the lowest empty one is often a diffuse state, and the dipole is about the centre of mass.", "tests": "Of 464 species that were searched again with twice the starts, 13 came out over 14 kJ/mol lower with outer waters, which is 2.5 powers of ten in a constant, and 13 as much higher. The largest fall was 25 kJ/mol. Of 925 searches of outer waters on ions that had several, 1 ended over 25 kJ/mol above their middle one, or the lower of two. Such a stray is left out, but wouldn't be noticed in a complex with a ligand, which nearly always has only one. In 189 reactions with no outer waters, ωB97M-V/def2-QZVPPD was 2.9 kJ/mol from the main method on average (4.2% of their free energies' mean size). In 189 reactions with no outer waters, ωB97M-V by Psi4 was 0.9 kJ/mol from the main method on average (1.3% of their free energies' mean size).", "runs": "The runs below include those on rival forms, whose warnings needn't apply to the forms that are used."}, "results": [{"model": "with 12 outer waters", "equation": "[VCl₂(H₂O)₄]⁺ + e⁻ ⇌ [VCl₂(H₂O)₄]", "known_error": "Against 76 potentials that were measured, or follow from measured constants, ωB97M-V's values with 12 outer waters were 0.20 V off on average (34% of their mean size), with a mean error of +0.12. The other methods' average misses were: PBE0-D3(BJ) 0.19, r²SCAN-D4 0.31, CCSD(T) 0.08 (on 12). Between like-charged cases that differ only in the ion or the ligand, the 104 changes were off by 35% of their measured mean size, and 96% of the 83 of 0.2 V or more had the right sign. Within one oxidation state, the 46 changes were off by 14% of their measured mean size, and 100% of the 35 of 0.2 V or more had the right sign. The check of ωB97M-V, whose marks were 0.3 V, 50% and 85%, was passed. For the 4 with this case's charges, the mean error was +0.19. For the 4 with this ion, the mean error was +0.07. For the 6 with this ligand, the mean error was +0.02, with a standard deviation of 0.19.", "scatter": "Independent searches of one solute's outer waters scatter by about 6 kJ/mol, which here is a standard deviation of about 0.08 in the value.", "standard potential against the hydrogen electrode, in V": {"ωB97M-V": -0.12, "PBE0-D3(BJ)": -0.08, "r²SCAN-D4": -0.39}, "agreement": "The 3 methods agree in sign, and span 0.31, or 258% of ωB97M-V's value. They share the structures and the model of the water, whose errors aren't in that spread."}, {"model": "with no outer waters", "equation": "[VCl₂(H₂O)₄]⁺ + e⁻ ⇌ [VCl₂(H₂O)₄]", "known_error": "Against 76 potentials that were measured, or follow from measured constants, ωB97M-V's values with no outer waters were 0.47 V off on average (83% of their mean size), with a mean error of +0.43. The other methods' average misses were: PBE0-D3(BJ) 0.36, r²SCAN-D4 0.27, LC-ωPBE-D3(BJ) 0.44, CCSD(T) 0.29 (on 12). Between like-charged cases that differ only in the ion or the ligand, the 104 changes were off by 29% of their measured mean size, and 99% of the 83 of 0.2 V or more had the right sign. Within one oxidation state, the 46 changes were off by 18% of their measured mean size, and 100% of the 35 of 0.2 V or more had the right sign. The check of ωB97M-V, whose marks were 0.3 V, 50% and 85%, was missed. For the 4 with this case's charges, the mean error was +0.48. For the 4 with this ion, the mean error was +0.40. For the 6 with this ligand, the mean error was +0.51, with a standard deviation of 0.38.", "standard potential against the hydrogen electrode, in V": {"ωB97M-V": 0.33, "PBE0-D3(BJ)": 0.08, "r²SCAN-D4": -0.11, "LC-ωPBE-D3(BJ)": 0.23}, "agreement": "The 4 methods differ in sign, and span 0.44, or 133% of ωB97M-V's value. They share the structures and the model of the water, whose errors aren't in that spread.", "in_another_continuum": {"ωB97M-V in C-PCM": 0.62}}], "free_energy's_parts_kJ_per_mol, with H₂ as the reductant": {"ωB97M-V energy in a vacuum": 891.6, "ωB97M-V SMD solvation": 217.6, "the protons' cited hydration": -1112.5, "B3LYP-D4 nuclear motion, with spin and symmetry": -28.7, "total with no outer waters": -32.0, "ωB97M-V change to the model with outer waters": 43.3, "total with 12 outer waters": 11.3}, "species": [{"species": "[VCl₂(H₂O)₄]⁺", "spin": "triplet", "spins_tried": ["triplet"], "ωB97M-V_⟨S²⟩": 2.008, "coordination_number": 6, "shape": "octahedral", "opposite_each_other": ["Cl and Cl", "H₂O and H₂O", "H₂O and H₂O"], "bonds_to_the_centre": [{"donor": "Cl", "B3LYP-D4_lengths_Å": [2.338, 2.343], "ωB97M-V_bond_orders": [0.59, 0.58]}, {"donor": "H₂O", "B3LYP-D4_lengths_Å": [2.048, 2.051, 2.063, 2.067], "ωB97M-V_bond_orders": [0.37, 0.37, 0.35, 0.34]}], "ωB97M-V_charges_e": {"V": 1.39, "Cl, on average": -0.6, "H₂O, on average": 0.2}, "ωB97M-V_spin_on_the_centre": 1.96, "most_positive_proton": {"on": "O", "ωB97M-V_charge_e": 0.451, "B3LYP-D4_bond_length_Å": 0.973}, "ωB97M-V_levels_eV": {"highest filled": -9.858, "lowest empty": -1.078}, "ωB97M-V_dipole_D": 2.94, "ωB97M-V_SMD_solvation_energy_kJ_per_mol": -355.7, "B3LYP-D4_zero_point_energy_kJ_per_mol": 267.4, "symmetry_number": 8, "searched": {"relaxations by the learned potential": 132, "constitutions ranked by DFT": 7, "forms that DFT began to relax": 6}, "B3LYP-D4_harmonic_wavenumbers_cm⁻¹": "69 80 98 143 148 161 170 172 180 183 195 201 226 248 306 326 345 357 365 394 413 430 449 619 646 654 690 1574 1581 1589 1592 3722 3722 3723 3726 3799 3799 3800 3800", "B3LYP-D4_atoms_Å": "V 0.000 0.000 0.000; Cl -0.666 -1.287 -1.841; Cl 0.645 1.290 1.840; O -1.926 0.677 0.197; O 1.918 -0.690 -0.197; O -0.440 -1.556 1.287; O 0.404 1.565 -1.282; H -2.541 0.603 -0.553; H 2.531 -0.652 0.558; H 0.126 -1.709 2.063; H 0.351 1.415 -2.242; H -2.428 0.457 1.001; H 1.184 2.126 -1.126; H -0.651 -2.429 0.915; H 2.433 -0.476 -0.995", "its_clusters_with_outer_waters": [{"hydrogen_bonds_given_to_the_outer_waters": 8, "hydrogen_bonds_taken_from_them": 5, "ωB97M-V_charge_on_them_e": 0.58, "B3LYP-D4_bonds_to_the_centre_Å": {"Cl": [2.431, 2.431], "H₂O": [1.986, 2.006, 2.014, 2.038]}, "ωB97M-V_chemical_potential_less_that_with_no_outer_waters_kJ_per_mol": -56.1}], "the_first_cluster's_B3LYP-D4_atoms_Å": "V 0.000 0.000 0.000; Cl -0.051 -0.460 -2.387; Cl 0.061 0.550 2.367; O -2.006 -0.017 -0.008; O 2.006 -0.165 0.067; O -0.053 -1.993 0.419; O 0.073 1.936 -0.438; H -2.464 -0.430 -0.784; H 2.398 -0.576 0.896; H 0.158 -2.294 1.340; H -0.333 2.303 -1.275; H -2.554 -0.282 0.807; H 0.187 2.657 0.246; H -0.845 -2.527 0.093; H 2.530 -0.553 -0.692; O 3.018 -1.447 2.151; H 2.241 -1.929 2.513; H 3.319 -0.874 2.873; O -3.239 -1.387 -1.989; H -2.797 -1.250 -2.843; H -4.188 -1.278 -2.161; O 0.650 -2.752 2.905; H 0.209 -2.286 3.633; H 0.674 -3.687 3.167; O -2.653 -3.385 2.254; H -2.490 -3.509 1.291; H -1.764 -3.334 2.640; O 3.514 -1.416 -1.735; H 2.931 -2.199 -1.847; H 3.572 -1.019 -2.617; O 0.441 3.645 1.548; H 0.333 2.943 2.218; H -0.294 4.258 1.709; O 1.383 -3.281 -1.763; H 1.130 -3.028 -0.853; H 0.916 -2.605 -2.291; O -2.083 -3.409 -0.452; H -2.574 -2.807 -1.053; H -1.671 -4.109 -1.019; O -3.524 -0.773 1.955; H -3.239 -1.698 2.156; H -3.320 -0.248 2.763; O -0.966 2.668 -2.760; H -0.950 1.770 -3.138; H -1.907 2.902 -2.713; O -0.681 -5.174 -2.000; H -0.458 -6.013 -1.568; H 0.143 -4.637 -1.960; O -2.687 0.867 4.026; H -1.788 0.853 3.639; H -2.587 0.446 4.895"}, {"species": "[VCl₂(H₂O)₄]", "spin": "quartet", "spins_tried": ["quartet"], "ωB97M-V_⟨S²⟩": 3.754, "coordination_number": 6, "shape": "octahedral", "opposite_each_other": ["Cl and Cl", "H₂O and H₂O", "H₂O and H₂O"], "bonds_to_the_centre": [{"donor": "Cl", "B3LYP-D4_lengths_Å": [2.473, 2.475], "ωB97M-V_bond_orders": [0.36, 0.36]}, {"donor": "H₂O", "B3LYP-D4_lengths_Å": [2.18, 2.181, 2.182, 2.183], "ωB97M-V_bond_orders": [0.23, 0.23, 0.23, 0.23]}], "ωB97M-V_charges_e": {"V": 1.04, "Cl, on average": -0.76, "H₂O, on average": 0.12}, "ωB97M-V_spin_on_the_centre": 2.94, "most_positive_proton": {"on": "O", "ωB97M-V_charge_e": 0.428, "B3LYP-D4_bond_length_Å": 0.971}, "ωB97M-V_levels_eV": {"highest filled": -7.389, "lowest empty": 0.478}, "ωB97M-V_dipole_D": 4.7, "ωB97M-V_SMD_solvation_energy_kJ_per_mol": -138.1, "B3LYP-D4_zero_point_energy_kJ_per_mol": 261.3, "symmetry_number": 8, "searched": {"relaxations by the learned potential": 132, "constitutions ranked by DFT": 5, "forms that DFT began to relax": 7}, "B3LYP-D4_harmonic_wavenumbers_cm⁻¹": "63 71 79 84 87 114 125 127 135 143 146 156 167 211 278 284 309 341 342 386 404 414 418 538 541 555 588 1571 1572 1573 1576 3747 3748 3749 3750 3822 3822 3823 3824", "B3LYP-D4_atoms_Å": "V 0.000 0.000 0.000; Cl -1.750 -1.746 -0.085; Cl 1.756 1.739 0.127; O -0.991 0.876 1.734; O -1.171 1.289 -1.316; O 0.961 -0.828 -1.775; O 1.206 -1.308 1.260; H 1.917 -0.670 -1.831; H -0.411 1.352 2.350; H 0.709 -1.961 1.779; H -2.135 1.200 -1.248; H 0.849 -1.784 -1.907; H 1.792 -0.861 1.893; H -0.992 2.238 -1.219; H -1.496 0.253 2.282", "its_clusters_with_outer_waters": [{"hydrogen_bonds_given_to_the_outer_waters": 7, "hydrogen_bonds_taken_from_them": 7, "ωB97M-V_charge_on_them_e": 0.15, "B3LYP-D4_bonds_to_the_centre_Å": {"Cl": [2.547, 2.555], "H₂O": [2.166, 2.17, 2.17, 2.173]}, "ωB97M-V_chemical_potential_less_that_with_no_outer_waters_kJ_per_mol": -19.8}], "the_first_cluster's_B3LYP-D4_atoms_Å": "V 0.000 0.000 0.000; Cl -2.198 -1.207 0.492; Cl 2.212 1.131 -0.562; O -0.439 1.526 1.473; O -1.014 1.184 -1.510; O 0.371 -1.516 -1.512; O 1.039 -1.207 1.474; H 1.330 -1.716 -1.678; H 0.370 1.918 1.887; H 0.479 -1.894 1.918; H -1.954 1.388 -1.296; H -0.056 -2.371 -1.348; H 1.519 -0.739 2.206; H -0.580 2.045 -1.721; H -1.004 1.214 2.215; O 2.507 -3.930 5.092; H 2.278 -4.191 4.161; H 3.475 -3.958 5.132; O -3.653 1.357 -0.722; H -3.467 0.546 -0.205; H -3.823 2.040 -0.055; O 1.493 -1.477 5.583; H 1.893 -2.381 5.455; H 1.713 -1.212 6.489; O -0.588 -3.119 2.560; H -1.308 -2.890 1.945; H -0.842 -2.708 3.431; O 1.757 -4.619 2.557; H 2.312 -4.117 1.923; H 0.882 -4.176 2.506; O 2.462 -0.074 3.488; H 2.141 -0.524 4.313; H 3.392 -0.334 3.397; O -2.127 0.279 3.277; H -2.930 0.751 3.547; H -2.390 -0.261 2.500; O 0.552 3.396 -2.009; H 1.260 2.888 -1.559; H 0.372 4.145 -1.419; O 3.057 -1.767 -1.785; H 3.218 -2.237 -0.933; H 3.133 -0.824 -1.543; O -1.165 -1.822 4.865; H -1.487 -1.003 4.430; H -0.253 -1.621 5.177; O 3.124 -2.868 0.772; H 2.411 -2.221 1.000; H 3.910 -2.548 1.242; O 1.984 2.410 2.384; H 2.324 2.203 1.491; H 2.192 1.598 2.900"}], "run_times": ["a search by a learned potential (OrbMol-v2, with a cheap continuum), with single points and forces by B3LYP-D4 in C-PCM water in PySCF, 2 runs (18 atoms): 154 to 260 s each on 8 vCPUs (AMD EPYC, Intel Xeon).", "relaxation of the likeliest forms by B3LYP-D4 in C-PCM water, in PySCF, 2 runs (18 atoms): 477 to 959 s each on 8 vCPUs (AMD EPYC).", "a search by a learned potential (OrbMol-v2, with a cheap continuum), with single points by B3LYP-D4 in C-PCM water in PySCF (3 atoms): 18 s on 8 vCPUs (AMD EPYC).", "relaxation of the likeliest forms by B3LYP-D4 in C-PCM water, in PySCF (3 atoms): 17 s on 4 vCPUs (AMD EPYC).", "vibrations by B3LYP-D4 in C-PCM water, in PySCF, 2 runs (2 to 3 atoms): 5 to 7 s each on 4 vCPUs (AMD EPYC).", "def2-TZVPD single points in PySCF, in four functionals in SMD water, and in ωB97M-V also in C-PCM and a vacuum, 6 runs (2 to 15 atoms): 5 to 499 s each on 4 vCPUs (AMD EPYC).", "vibrations by B3LYP-D4 in C-PCM water, in PySCF, 2 runs (15 atoms): 318 to 383 s each on 16 vCPUs (AMD EPYC, Intel Xeon).", "a search of outer waters by a learned potential (OrbMol-v2, with a cheap continuum), 2 runs (51 atoms): 713 to 1,002 s each on 32 vCPUs (AMD EPYC).", "relaxation with outer waters by B3LYP-D4 in C-PCM water, in PySCF, 3 runs (51 atoms): 1,239 to 1,644 s each on 16 vCPUs (AMD EPYC).", "vibrations with outer waters by B3LYP-D4 in C-PCM water, in PySCF, 6 runs (51 atoms): 1,422 to 2,341 s each on 32 vCPUs (AMD EPYC).", "def2-TZVPD single points in PySCF, in three functionals in SMD water, 2 runs (51 atoms): 1,285 to 1,679 s each on 16 vCPUs (AMD EPYC, Intel Xeon).", "a search of outer waters by a learned potential (OrbMol-v2, with a cheap continuum), with a closed-shell stand-in for the centre (51 atoms): 1,543 s on 32 vCPUs (AMD EPYC).", "relaxation by B3LYP-D4 in C-PCM water, in PySCF (2 atoms): 17 s on 4 vCPUs (AMD EPYC)."]}